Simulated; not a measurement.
{"material": "monolayer GaSe on W(111)", "family": "contacts to monolayer semiconductors", "design": {"channel": "GaSe", "contact": "W", "face": "(111)"}, "system": "monolayer GaSe on W(111)", "channel": "GaSe", "contact": "W", "contact_structure": "bcc", "contact_face": "(111)", "method": "One unstrained sheet on a slab of the contact, relaxed in r²SCAN+rVV10 by our DFT code, with 0.1 eV of Gaussian smearing, from a structure that the learned potential PET-MAD had chosen and relaxed. The free sheet's HSE06 band edges, with spin–orbit shifts from r²SCAN in VASP, are placed by the electrostatic potential at the sheet's innermost atoms. The values are the cells' weighted mean.", "check_against_measurements": {"summary": "Against published spectra of 18 monolayers on clean conductors (such as those of Bruix et al.), hole barriers were 0.20 eV off (root mean square, and 0.64 at worst), and the change from one channel to another 0.13 eV off, while three monolayer transistors' electron barriers (Xing et al. and Liu et al.) were 0.16 to 0.63 eV under the calculated ones. The change from one contact to another is much less sure: in those spectra it was 0.23 eV off, no better than predicting no change (0.20), and in devices, mostly of thicker flakes that were calculated as one sheet, it was 0.34 eV off against 0.42, a gain that rests on one laboratory's series, with only 5 of 14 large calculated changes measured at half their size or more. One more measured contact gave no result, as its relaxation didn't settle. A later comparison, with one spectrum each of MoSSe, WSSe, PtTe₂, phosphorene, arsenene and PbI₂ (such as that of Sakano et al.), was worse: their hole barriers were 0.38 eV off (0.73 for phosphorene), and a change of channel 0.41 eV, against 0.73 for predicting none. Beyond those, only the dichalcogenides of Mo and W, PtSe₂, InSe and GaSe were compared. The other properties, the metallic compounds and most of the other contacts weren't.", "properties": {"electron barrier": {"bar": "missed, with an error of 0.23 eV in a change of contact in spectra, against 0.20 for predicting no change, though it met the bar in devices and, over all the spectra, for a change of channel", "least_change_taken_as_resolved": "0.45 eV"}, "hole barrier": {"bar": "missed, with an error of 0.23 eV in a change of contact in spectra, against 0.20 for predicting no change, though it met the bar in devices and, over all the spectra, for a change of channel", "least_change_taken_as_resolved": "0.45 eV"}}, "failed": {"a barrier's change between two contacts, against spectra": "an error in a change of 0.23 eV, against a bar of 0.40 and 0.20 for predicting no change, though it beat that against devices"}}, "limits": "This is an ideal, clean and static contact to an undoped sheet, unlike a metal that is evaporated straight onto one. The free sheet's edges are moved rigidly, which leaves out the contact's screening of the gap and the mixing of their states. Barriers read from transistors can be far lower. Only pure Fe, Co and Ni have spin, and no charge density wave is looked for, though a contact's free top layer can relax into one. The sheet can shift one thin slab's work function by up to about 0.3 eV.", "caution": "Some of these results are doubtful; see the notes after them.", "definitions": "The electron barrier is the sheet's conduction edge less the Fermi level, and the hole barrier the Fermi level less its valence edge. The spacing is between the two facing planes of atoms. The work of separation parts the two without letting either relax.", "free_sheet": {"structure": "GaSe type", "lattice_A": [3.75, 3.75], "ionisation_energy_eV": 6.312, "electron_affinity_eV": 3.324}, "values": {"electron_barrier_eV": 1.621, "hole_barrier_eV": 1.367, "work_function_of_slab_underside_eV": 4.239, "vacuum_level_change_on_adding_sheet_eV": 0.737, "rigid_work_of_separation_J_per_m2": 3.806, "spacing_between_outer_planes_A": 1.811}, "cells": [{"contact_thickness": "9 planes", "contact_strains": [-0.0314, -0.0314], "area_A2": 48.72, "weight": 0.5, "values": {"electron_barrier_eV": 1.514, "hole_barrier_eV": 1.474, "work_function_of_slab_underside_eV": 4.181, "vacuum_level_change_on_adding_sheet_eV": 0.748, "rigid_work_of_separation_J_per_m2": 3.913, "spacing_between_outer_planes_A": 1.812}, "largest_force_eV_per_A": 0.036, "structure_from_learned_potential": {"cell_A": [[7.5, 0.0, 0.0], [-3.75, 6.496, 0.0], [0.0, 0.0, 28.433]], "symbols": ["Ga", "Ga", "Se", "Se", "Ga", "Ga", "Se", "Se", "Ga", "Ga", "Se", "Se", "Ga", "Ga", "Se", "Se", "W", "W", "W", "W", "W", "W", "W", "W", "W", "W", "W", "W", "W", "W", "W", "W", "W", "W", "W", "W", "W", "W", "W", "W", "W", "W", "W"], "positions_A": [[-0.795, 0.173, 20.127], [-1.939, -0.883, 18.194], [-0.659, 2.438, 21.131], [-0.35, 2.245, 15.874], [-2.512, 3.613, 20.024], [-1.999, 3.504, 17.528], [-2.693, 5.668, 21.394], [-1.756, 5.509, 15.913], [2.833, 0.347, 20.196], [3.272, -0.07, 17.844], [3.078, 2.563, 21.216], [3.639, 2.101, 16.669], [1.215, 3.675, 20.111], [1.446, 2.937, 17.602], [0.993, 5.787, 21.433], [1.978, 5.182, 15.7], [0.004, 0.02, 14.272], [3.743, 2.15, 14.159], [-0.017, 4.348, 14.22], [2.524, 4.313, 13.328], [2.497, 0.013, 13.336], [-1.266, 2.156, 13.331], [1.25, 2.165, 12.429], [-2.5, 4.33, 12.429], [5.0, 0.0, 12.429], [7.5, 0.0, 11.5], [3.75, 2.165, 11.5], [0.0, 4.33, 11.5], [2.5, 4.33, 10.538], [2.5, 0.0, 10.538], [-1.25, 2.165, 10.538], [1.25, 2.165, 9.594], [-2.5, 4.33, 9.594], [5.0, 0.0, 9.594], [7.5, 0.0, 8.632], [3.75, 2.165, 8.632], [0.0, 4.33, 8.632], [2.5, 4.33, 7.771], [2.5, 0.0, 7.771], [6.25, 2.165, 7.771], [1.25, 2.165, 7.0], [-2.5, 4.33, 7.0], [5.0, 0.0, 7.0]]}, "structure_after_dft": {"cell_A": [[7.5, 0.0, 0.0], [-3.75, 6.496, 0.0], [0.0, 0.0, 28.433]], "symbols": ["Ga", "Ga", "Se", "Se", "Ga", "Ga", "Se", "Se", "Ga", "Ga", "Se", "Se", "Ga", "Ga", "Se", "Se", "W", "W", "W", "W", "W", "W", "W", "W", "W", "W", "W", "W", "W", "W", "W", "W", "W", "W", "W", "W", "W", "W", "W", "W", "W", "W", "W"], "positions_A": [[-0.824, -0.035, 19.955], [-1.937, -1.364, 18.137], [-0.668, 2.232, 21.019], [-0.468, 2.276, 15.855], [-2.489, 3.411, 19.906], [-2.194, 3.357, 17.394], [-2.686, 5.472, 21.217], [-1.804, 5.485, 15.947], [2.925, 0.11, 20.134], [3.464, -0.136, 17.751], [3.101, 2.368, 21.062], [3.28, 2.127, 16.726], [1.207, 3.502, 19.97], [0.977, 1.47, 18.075], [1.04, 5.56, 21.392], [2.006, 5.207, 15.701], [-0.027, 0.016, 14.253], [3.738, 2.157, 14.258], [0.009, 4.357, 14.225], [2.528, 4.3, 13.352], [2.495, 0.015, 13.382], [-1.27, 2.17, 13.367], [1.25, 2.165, 12.457], [-2.5, 4.33, 12.457], [5.0, 0.0, 12.457], [7.5, 0.0, 11.532], [3.75, 2.165, 11.532], [0.0, 4.33, 11.532], [2.5, 4.33, 10.536], [2.5, 0.0, 10.536], [-1.25, 2.165, 10.536], [1.25, 2.165, 9.634], [-2.5, 4.33, 9.634], [5.0, 0.0, 9.634], [7.5, 0.0, 8.595], [3.75, 2.165, 8.595], [0.0, 4.33, 8.595], [2.5, 4.33, 7.823], [2.5, 0.0, 7.823], [6.25, 2.165, 7.823], [1.25, 2.165, 7.053], [-2.5, 4.33, 7.053], [5.0, 0.0, 7.053]]}}, {"contact_thickness": "10 planes", "contact_strains": [-0.0314, -0.0314], "area_A2": 48.72, "weight": 0.5, "values": {"electron_barrier_eV": 1.728, "hole_barrier_eV": 1.26, "work_function_of_slab_underside_eV": 4.297, "vacuum_level_change_on_adding_sheet_eV": 0.726, "rigid_work_of_separation_J_per_m2": 3.698, "spacing_between_outer_planes_A": 1.81}, "largest_force_eV_per_A": 0.015, "structure_from_learned_potential": {"cell_A": [[7.5, 0.0, 0.0], [-3.75, 6.496, 0.0], [0.0, 0.0, 29.334]], "symbols": ["Ga", "Ga", "Se", "Se", "Ga", "Ga", "Se", "Se", "Ga", "Ga", "Se", "Se", "Ga", "Ga", "Se", "Se", "W", "W", "W", "W", "W", "W", "W", "W", "W", "W", "W", "W", "W", "W", "W", "W", "W", "W", "W", "W", "W", "W", "W", "W", "W", "W", "W", "W", "W", "W"], "positions_A": [[-0.818, -0.05, 21.058], [-1.99, -0.929, 19.098], [-0.724, 2.198, 22.052], [-0.318, 2.236, 16.858], [-2.561, 3.421, 20.955], [-2.065, 3.424, 18.447], [-2.718, 5.479, 22.334], [-1.811, 5.432, 16.817], [2.806, 0.166, 21.132], [3.194, -0.228, 18.785], [3.046, 2.363, 22.192], [3.583, 1.975, 17.607], [1.167, 3.39, 21.013], [1.537, 3.048, 18.419], [0.958, 5.517, 22.303], [1.949, 5.193, 16.598], [0.008, 0.019, 15.193], [3.748, 2.135, 15.088], [-0.035, 4.341, 15.139], [2.526, 4.306, 14.256], [2.495, 0.01, 14.26], [-1.261, 2.152, 14.264], [1.25, 2.165, 13.36], [-2.5, 4.33, 13.36], [5.0, 0.0, 13.36], [7.5, 0.0, 12.438], [3.75, 2.165, 12.438], [0.0, 4.33, 12.438], [2.5, 4.33, 11.477], [2.5, 0.0, 11.477], [-1.25, 2.165, 11.477], [1.25, 2.165, 10.534], [-2.5, 4.33, 10.534], [5.0, 0.0, 10.534], [7.5, 0.0, 9.585], [3.75, 2.165, 9.585], [0.0, 4.33, 9.585], [2.5, 4.33, 8.62], [2.5, 0.0, 8.62], [6.25, 2.165, 8.62], [1.25, 2.165, 7.766], [-2.5, 4.33, 7.766], [5.0, 0.0, 7.766], [7.5, 0.0, 7.0], [3.75, 2.165, 7.0], [0.0, 4.33, 7.0]]}, "structure_after_dft": {"cell_A": [[7.5, 0.0, 0.0], [-3.75, 6.496, 0.0], [0.0, 0.0, 29.334]], "symbols": ["Ga", "Ga", "Se", "Se", "Ga", "Ga", "Se", "Se", "Ga", "Ga", "Se", "Se", "Ga", "Ga", "Se", "Se", "W", "W", "W", "W", "W", "W", "W", "W", "W", "W", "W", "W", "W", "W", "W", "W", "W", "W", "W", "W", "W", "W", "W", "W", "W", "W", "W", "W", "W", "W"], "positions_A": [[-1.103, -0.701, 21.072], [-2.036, -1.141, 18.906], [-1.079, 1.457, 22.246], [-0.452, 2.177, 16.851], [-2.743, 2.749, 20.972], [-2.276, 3.152, 18.446], [-2.952, 4.828, 22.267], [-1.896, 5.312, 16.828], [2.605, -0.538, 21.069], [3.167, -0.333, 18.724], [2.846, 1.662, 22.138], [3.183, 1.97, 17.62], [0.792, 2.474, 21.07], [1.133, 2.99, 18.709], [0.702, 4.707, 22.18], [1.928, 5.385, 16.519], [0.012, 0.01, 15.14], [3.712, 2.158, 15.175], [-0.034, 4.35, 15.118], [2.527, 4.29, 14.263], [2.513, 0.024, 14.265], [-1.275, 2.167, 14.278], [1.25, 2.165, 13.38], [-2.5, 4.33, 13.38], [5.0, 0.0, 13.38], [7.5, 0.0, 12.42], [3.75, 2.165, 12.42], [0.0, 4.33, 12.42], [2.5, 4.33, 11.483], [2.5, 0.0, 11.483], [-1.25, 2.165, 11.483], [1.25, 2.165, 10.506], [-2.5, 4.33, 10.506], [5.0, 0.0, 10.506], [7.5, 0.0, 9.603], [3.75, 2.165, 9.603], [0.0, 4.33, 9.603], [2.5, 4.33, 8.541], [2.5, 0.0, 8.541], [6.25, 2.165, 8.541], [1.25, 2.165, 7.793], [-2.5, 4.33, 7.793], [5.0, 0.0, 7.793], [7.5, 0.0, 7.033], [3.75, 2.165, 7.033], [0.0, 4.33, 7.033]]}}], "notes_on_the_results": {"notes": ["in the first cell, the atoms of the sheet's lowest plane lie from 1.46 to 2.48 Å over the contact's top plane, and the barriers are means over places that differ by up to 0.44 eV", "in the second cell, the atoms of the sheet's lowest plane lie from 1.37 to 2.48 Å over the contact's top plane, and the barriers are means over places that differ by up to 0.53 eV", "a bond in the sheet has changed by over 10%, so the barriers only say where the free sheet's edges would lie"]}, "run_times": ["starting structure from the learned potential PET-MAD, 2 runs (43 to 46 atoms): 42 to 43 s each on 16 vCPUs (AMD EPYC).", "r²SCAN+rVV10 relaxation in our DFT code, 2 runs (43 to 46 atoms): 968 to 1,242 s each on 16 vCPUs (Intel Xeon).", "r²SCAN+rVV10 single point in our DFT code, 2 runs (43 to 46 atoms): 106 to 319 s each on 16 vCPUs (AMD EPYC, Intel Xeon).", "r²SCAN+rVV10 single points on the whole and its two parts in our DFT code, 2 runs (43 to 46 atoms): 129 to 237 s each on 16 vCPUs (Intel Xeon)."]}